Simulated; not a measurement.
{"formula": "Nb2IrAu", "space_group": "P4/mmm", "property": "Bader charges", "method": {"name": "r²SCAN, with Bader's analysis of the density", "program": "our DFT code", "known_error": "In our tests on over 100 crystals, our DFT code's and VASP's mean charges of an element differed by 0.01 e in the median, and by about 0.3 e at most, in perchlorates, where our DFT code's match a calculation with all the electrons."}, "notes": ["A Bader charge is not an oxidation state: in a salt it's usually smaller, and in an alloy it also counts how the atoms share the space.", "Our own script averages the atoms' charges, and gives any maximum of the density on a bond between two like atoms of a non-metal or metalloid to those atoms.", "Electrons between the atoms, as in an electride, count as an atom's unless the density has a maximum there.", "The values leave out spin–orbit coupling."], "structure": {"cell": {"a": 2.838, "c": 8.241}, "sites": [["Nb", "2g", 0, 0, 0.2329], ["Ir", "1c", 0.5, 0.5, 0], ["Au", "1d", 0.5, 0.5, 0.5]], "relaxed_in": "r²SCAN", "starting_structure": "a calculated one from the Alexandria database"}, "values": {"mean_charges_e": {"Nb": 1.08, "Ir": -1.22, "Au": -0.95}, "mean_basin_volumes_Å3": {"Nb": 13.7, "Ir": 18.7, "Au": 20.4}}, "ground_state": {"method": "r²SCAN", "program": "our DFT code", "energy_above_hull_meV_per_atom": 8, "magnetic_order": "none"}, "run_times": {"this_property": ["Our DFT code, r²SCAN single point with Bader charges (4 atoms, 3,240 k-points): 21 s on 4 vCPUs (AMD EPYC)."]}}